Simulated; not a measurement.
{"formula": "LaMg2MnH8", "space_group": "P-3m1", "property": "Bader charges", "method": {"name": "r²SCAN, with Bader's analysis of the density", "program": "our DFT code", "known_error": "In our tests on over 100 crystals, our DFT code's and VASP's mean charges of an element differed by 0.01 e in the median, and by about 0.3 e at most, in perchlorates, where our DFT code's match a calculation with all the electrons."}, "notes": ["Sites are numbered by element in the order of the structure's list, and are given only where an element's atoms differ by 0.05 e or more.", "A Bader charge is not an oxidation state: in a salt it's usually smaller, and in an alloy it also counts how the atoms share the space.", "Our own script averages the atoms' charges, and gives any maximum of the density on a bond between two like atoms of a non-metal or metalloid to those atoms.", "The remaining notes are on the crystal's structure and ground state.", "The gap in r²SCAN is typically 20 to 30% too narrow, by our tests."], "values": {"mean_charges_e": {"La": 1.87, "Mg": 1.66, "Mn": 0.15, "H": -0.67}, "charges_of_unlike_sites_e": {"H1": -0.72, "H2": -0.65}, "mean_basin_volumes_Å3": {"La": 20.8, "Mg": 5.5, "Mn": 11.6, "H": 8.4}}, "structure": {"cell": {"a": 4.542, "c": 6.182}, "sites": [["La", "1a", 0, 0, 0], ["Mg", "2d", "1/3", "2/3", 0.3893], ["Mn", "1b", 0, 0, 0.5], ["H", "2d", "1/3", "2/3", 0.0646], ["H", "6i", 0.1642, 0.8358, 0.6572]], "relaxed_in": "r²SCAN", "starting_structure": "a calculated one from the Alexandria database"}, "ground_state": {"method": "r²SCAN", "program": "our DFT code", "energy_above_hull_meV_per_atom": 0, "magnetic_order": "none"}, "run_times": {"this_property": ["Our DFT code, r²SCAN single point with Bader charges (12 atoms, 384 k-points): 12 s on 4 vCPUs (AMD EPYC)."]}}